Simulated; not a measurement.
{"title": "Diffusion of H through Mo₃Al, as an interstitial", "series": ["H in intermetallic compounds, between the sites", "Light impurities in Mo₃Al, between the sites"], "method": "Plane-wave PAW DFT in VASP 6.6.1, in a neutral periodic cell of the ideal crystal, of fixed size, with no spin–orbit coupling. The supercells have no spin, though PBEsol tested the guest's main structures for a moment. The learned potentials PET-MAD-S 1.6 and PET-OMat-S 1.0 proposed structures and shaped the optimiser's steps, and give none of the values. r²SCAN relaxed them with quicker settings: a coarse 2×2×2 k-mesh, a smearing of 0.2 eV, a cutoff of 400 eV, and softer PAW datasets, some with fewer semicore shells. Those also gave the guest's force constants, by central differences with the host held still. Its final energies are single points at 500 eV, with the recommended or harder datasets, on a 4×4×4 mesh in the coarse mesh's density (Harris's energy), extrapolated from a smearing of 0.1 eV to none. For those each structure was given any symmetry that it had within 0.1 Å, and stretched to those datasets' lattice, which was relaxed at 800 eV. r²SCAN+rVV10, PBEsol and RPBE gave single points at those structures on the coarse mesh, stretched to each one's own lattice (for r²SCAN+rVV10 only to first order, by the pressure), and take r²SCAN's correction for the mesh and its force constants. Each relaxed its own gases and elements.", "search": "Between them the potentials found 12 forms and tried 110 paths. r²SCAN's runs on those that could matter numbered 10 for single points, 4 for relaxations and 1 for searches for saddles. Each new saddle that converged was followed down to its ends. Twenty random cases were searched again, harder and from another seed but with the same potentials. They gave no path that was over 0.02 eV (1%) lower. The guest may push out a host atom that stays near, but the crystal has no other defect. In a real film, grain boundaries are often much faster than the lattice.", "definitions": "A migration barrier is the highest saddle of the lowest path found on which the guest can travel without end in those directions, over its lowest form. Directions are on the conventional cell's three axes. The diffusivity is a lone interstitial's, from harmonic transition-state theory for each hop found, summed over the crystal's network of them. It counts only the guest's own vibrations, and leaves out the host's, tunnelling, recrossing, expansion, melting and changes of phase. The theory fails where a barrier is under a few kT, and an error of 0.1 eV is 0.75 decades at 400 °C. The activation energy and D₀ are those of the tangent to ln D against 1/kT. The permeability is the interstitials' steady flux times a film's thickness, with 1 bar of each named gas on one side and no guest on the other. It assumes a dilute solution, surfaces in equilibrium with the gases, and that no compound of the guest forms, so under a reactive gas it's only a coefficient, to be scaled down to the guest's real activity. A relaxation volume is the defect's swelling of the crystal at a fixed shape: the rise in the cell's pressure times its volume, over the bulk modulus for an even scaling of the perfect crystal. A free crystal's can differ much where the crystal is anisotropic or its atoms shift under pressure, and a small one even in sign. The strain energy is roughly what the even swelling would release, and hasn't been taken off.", "known_errors": "The main method was set against measurements of hydrogen in compounds: 1 of its activation energies was off by 22% (0.10 eV too high). That had too few cases for a verdict. Any other quantity here is unchecked. In tests, a still finer mesh moved barriers by up to 0.04 eV (3%) in eight cases, harder datasets at 600 eV by up to 0.01 eV (1%) in six, and a self-consistent density by as much in five. The fine mesh's own correction can be 0.2 eV (about 10%), so the path that the coarse one chose may not be quite the lowest. The cell's size wasn't tested. Relaxation volumes come from the coarse mesh, and were up to 12% off for five interstitials, and probably about 20% for copper's vacancy, though one doubtful test gave 50%. A hop that seemed to lie well under the highest had only one single point, which can miss its top.", "host": {"name": "Mo₃Al", "structure": "Cr₃Si type (A15)", "space_group": "Pm-3n (223)", "r²SCAN lattice constants, Å": [4.952, 4.952, 4.952], "r²SCAN bulk modulus, under a uniform stretch with no relaxation, GPa": 235, "supercell": "128 sites, about 14 Å or more from their images", "formation energy, eV per atom": {"r²SCAN": -0.26, "r²SCAN+rVV10": -0.25, "PBEsol": -0.24, "RPBE": -0.24}, "r²SCAN mean Bader charges, e": {"Mo": -0.4, "Al": 1.19}}, "traps": "In r²SCAN, the Al vacancy binds this guest by 0.93 eV. In r²SCAN, the Mo vacancy binds this guest by 0.86 eV. Such traps lower the effective diffusivity, but not the steady permeation by interstitials.", "values": {"migration barrier in all three dimensions, eV": {"static": {"r²SCAN": 0.33, "r²SCAN+rVV10": 0.33, "PBEsol": 0.35, "RPBE": 0.32}, "with zero-point energies": {"r²SCAN": 0.32, "r²SCAN+rVV10": 0.32, "PBEsol": 0.34, "RPBE": 0.31}}, "agreement": "r²SCAN, r²SCAN+rVV10, PBEsol and RPBE put the lowest static barrier from 0.32 to 0.35 eV, a spread of 9% of r²SCAN's value.", "diffusivity": {"log₁₀ D, with D in m²/s": {"100 °C": {"r²SCAN": -11.3, "r²SCAN+rVV10": -11.3, "PBEsol": -11.5, "RPBE": -11.1}, "400 °C": {"r²SCAN": -9.3, "r²SCAN+rVV10": -9.3, "PBEsol": -9.4, "RPBE": -9.2}, "800 °C": {"r²SCAN": -8.4, "r²SCAN+rVV10": -8.4, "PBEsol": -8.4, "RPBE": -8.3}}, "activation energy at 400 °C, eV": {"r²SCAN": 0.33, "r²SCAN+rVV10": 0.33, "PBEsol": 0.35, "RPBE": 0.32}, "log₁₀ D₀ at 400 °C, with D₀ in m²/s": {"r²SCAN": -6.8, "r²SCAN+rVV10": -6.8, "PBEsol": -6.8, "RPBE": -6.8}}, "r²SCAN's diffusivity of deuterium over that of H": {"100 °C": 0.77, "400 °C": 0.74, "800 °C": 0.72}, "log₁₀ of the permeability, in atoms m⁻¹ s⁻¹": {"under H₂": {"100 °C": {"r²SCAN": 7.5, "r²SCAN+rVV10": 7.9, "PBEsol": 9.6, "RPBE": 6.1}, "400 °C": {"r²SCAN": 12.6, "r²SCAN+rVV10": 12.8, "PBEsol": 13.8, "RPBE": 11.9}, "800 °C": {"r²SCAN": 15.0, "r²SCAN+rVV10": 15.1, "PBEsol": 15.7, "RPBE": 14.5}}}}, "the lowest form, in r²SCAN": {"form": "The guest lies 1.77 Å from the nearest site, which is one of Mo.", "guest's nearest atoms' distances, Å": {"Mo": [1.82, 1.82, 1.82], "Al": [1.97]}, "guest's Bader charge, e": -0.64, "guest's Bader volume, Å³": 4.1, "quanta of the guest's vibrations, meV": [64, 189, 189], "relaxation volume, Å³": 2.7, "strain energy of the fixed cell, eV": 0.0, "atoms around the guest (x y z from it, Å)": "Mo -1.41 -0.13 -1.14; Mo -0.13 1.14 1.41; Mo 1.14 -1.41 0.13; Al 1.13 1.13 -1.13; Al -1.38 -1.38 1.38; Mo 2.36 1.11 1.38; Mo -1.38 2.36 -1.11; Mo 1.11 -1.38 -2.36; Mo 1.11 -1.38 2.62; Mo -2.62 1.11 1.38; Mo -1.38 -2.62 -1.11"}, "the highest saddle for travel in all three dimensions, in r²SCAN": {"on a hop in which": "the guest moves 1.22 Å", "form": "The guest lies 1.62 Å from the nearest site, which is one of Al.", "guest's nearest atoms' distances, Å": {"Al": [1.74], "Mo": [1.75, 1.76, 2.26]}, "guest's Bader charge, e": -0.69, "guest's Bader volume, Å³": 4.4, "quanta of the guest's vibrations across the path, meV": [179, 240], "relaxation volume, Å³": 3.0, "strain energy of the fixed cell, eV": 0.0, "atoms around the guest (x y z from it, Å)": "Al -0.50 -1.38 0.94; Mo -0.48 -0.06 -1.68; Mo 0.82 1.26 0.92; Mo -1.70 1.20 0.88; Mo 2.02 -1.28 -0.36; Al 2.02 1.20 -1.61; Mo -0.46 2.45 -1.61; Mo -0.46 -2.53 -1.62; Mo 2.02 -1.28 2.11; Mo -2.94 -1.29 -0.37; Mo -0.46 -0.05 3.36"}, "path": {"about": "These hops can be repeated without end, with any steps between forms that differ by under 0.35 Å, which are taken to have no barrier and aren't listed. Energies here are r²SCAN's with the quicker settings, which can be 0.1 eV or more off, over form A, which is the lowest. A form with no energy wasn't fully relaxed in DFT, and its shape may be a learned potential's.", "forms": {"A": {"energy, eV": 0.0, "form": "The guest lies 1.77 Å from the nearest site, which is one of Mo.", "guest's nearest atoms' distances, Å": {"Mo": [1.82, 1.82, 1.82], "Al": [1.97]}}, "B": {"energy, eV": 0.17, "form": "The guest lies 1.7 Å from the nearest site, which is one of Mo.", "guest's nearest atoms' distances, Å": {"Mo": [1.77, 1.82, 1.82], "Al": [1.8]}}}, "hops": [{"from": "A", "to": "B", "in which": "the guest moves 1.22 Å", "top, eV": 0.33}, {"from": "B", "to": "A", "in which": "the guest moves 1.22 Å", "top, eV": 0.33}]}, "run_times": ["a perfect crystal, relaxed in r²SCAN in VASP, 4 runs (1 to 8 atoms): 50 to 393 s each on 32 vCPUs (AMD EPYC, Intel Xeon).", "a perfect crystal, relaxed in PBEsol in VASP, 3 runs (1 to 8 atoms): 27 to 182 s each on 32 vCPUs (AMD EPYC).", "a perfect crystal, relaxed in RPBE in VASP, 3 runs (1 to 8 atoms): 27 to 259 s each on 32 vCPUs (AMD EPYC, Intel Xeon).", "a perfect crystal, relaxed in r²SCAN+rVV10 in VASP, 3 runs (1 to 8 atoms): 50 to 359 s each on 32 vCPUs (AMD EPYC, Intel Xeon).", "a reference gas, relaxed in r²SCAN in VASP, with its vibrations (2 atoms): 197 s on 16 vCPUs (AMD EPYC).", "a reference gas, relaxed in PBEsol in VASP, with its vibrations (2 atoms): 195 s on 16 vCPUs (AMD EPYC).", "a reference gas, relaxed in RPBE in VASP, with its vibrations (2 atoms): 90 s on 16 vCPUs (AMD EPYC).", "a reference gas, relaxed in r²SCAN+rVV10 in VASP, with its vibrations (2 atoms): 550 s on 16 vCPUs (AMD EPYC).", "single points in r²SCAN and r²SCAN+rVV10 in VASP, with Bader charges by critic2, and r²SCAN's levels on the fine mesh, 5 runs (128 to 129 atoms): 4,692 to 10,527 s each on 32 vCPUs (AMD EPYC, Intel Xeon).", "a PBEsol single point in VASP, on the coarse mesh, 5 runs (128 to 129 atoms): 1,253 to 2,138 s each on 16 vCPUs (AMD EPYC, Intel Xeon).", "a RPBE single point in VASP, on the coarse mesh, 5 runs (128 to 129 atoms): 1,335 to 1,543 s each on 16 vCPUs (AMD EPYC, Intel Xeon).", "a search for forms and paths with the learned potential PET-MAD-S 1.6, which only proposes structures (129 atoms): 2,683 s on 8 vCPUs (AMD EPYC).", "a search for forms and paths with the learned potential PET-OMat-S 1.0, which only proposes structures (129 atoms): 847 s on 8 vCPUs (AMD EPYC).", "the choice of the next runs, with any further paths from the learned potential PET-MAD-S 1.6, 4 runs: 1 to 4 s each on 4 vCPUs (AMD EPYC, Intel Xeon).", "a r²SCAN single point in VASP, to screen a proposed structure, 10 runs (129 atoms): 1,143 to 3,770 s each on 16 vCPUs (AMD EPYC, Intel Xeon).", "a r²SCAN relaxation in VASP, with the guest's force constants, 4 runs (129 atoms): 3,217 to 15,299 s each on 32 vCPUs (AMD EPYC).", "a r²SCAN search for a saddle in VASP, with the guest's force constants and a descent to its ends (129 atoms): 4,642 s on 32 vCPUs (Intel Xeon).", "PBEsol single points in VASP, with and without spin, 2 runs (129 atoms): 2,955 to 3,004 s each on 16 vCPUs (Intel Xeon)."]}